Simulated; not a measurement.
{"formula": "In2CrWO8", "space_group": "Cmmm", "property": "effective masses", "method": {"name": "r²SCAN+U without spin–orbit coupling or phonons, as the bare bands' conductivity masses, averaged over each edge's carriers at 300 K", "program": "The DFT code and BoltzTraP2 26.3.1"}, "notes": ["A carrier's mass is the harmonic mean over directions.", "The distance to the next band is the least at one k-point, among the states within 0.1 eV of the edge.", "The masses are averaged over magnetic domains.", "The moments are held in their order, which a real crystal may have lost at 300 K. Another order, even of nearly the same energy, can halve or double a heavy mass.", "Values are capped at 50 mₑ. A heavier mass is only rough, and the interpolation's noise can make it far too light.", "These masses can depend strongly on the U, and with the same U two codes differed by a quarter in one of our tests. Real carriers in such a crystal may hop as small polarons, which are left out.", "The remaining notes are on the crystal's structure and ground state.", "r²SCAN+U can choose the wrong magnetic order, or give one to a crystal that really has none."], "caution": "Some of these results are doubtful; see the notes after them.", "values": {"electron_mass_mₑ": 28, "electron_masses_by_direction_mₑ": {"along b": 20, "along a": 22, "along c": "over 50"}, "electron_density_of_states_mass_mₑ": 17, "effective_density_of_conduction_states_at_300_K_per_cm3": 1.7e+21, "distance_to_the_next_conduction_band_of_its_spin_eV": 1.05, "hole_mass_mₑ": 2.6, "hole_masses_by_direction_mₑ": {"along a": 2.2, "along c": 2.5, "along b": 3.4}, "hole_density_of_states_mass_mₑ": 2.4, "effective_density_of_valence_states_at_300_K_per_cm3": 9.3e+19, "distance_to_the_next_valence_band_of_its_spin_eV": 0.37}, "structure": {"cell": {"a": 6.615, "b": 6.87, "c": 6.182}, "sites": [["In", "4k", 0, 0, 0.2457], ["Cr", "2b", 0.5, 0, 0], ["W", "2c", 0.5, 0, 0.5], ["O", "4g", 0.2231, 0, 0], ["O", "4h", 0.2121, 0, 0.5], ["O", "8n", 0, 0.3202, 0.2596]], "relaxed_in": "r²SCAN+U (U = 1 eV on Cr and 3 eV on W)", "starting_structure": "a calculated one from the Alexandria database"}, "ground_state": {"method": "r²SCAN+U", "program": "dft", "energy_above_hull_meV_per_atom": 73, "magnetic_order": "antiferromagnetic"}, "notes_on_the_results": {"notes": ["Electrons: 20.2 mₑ along b, 21.8 along a and 89 along c, with a harmonic mean of 28.1. Their density-of-states mass, with all bands and valleys, is 16.8 mₑ. At the edge's own wavevector, the next band of its spin lies 1.37 eV higher. Among the states within 0.1 eV of the edge, that vertical distance falls to about 1.05 eV.", "The gap of these bands, 0.82 eV, is well under HSE06's, 2.38, but HSE06 can overstate the gaps of such compounds, so either may be the nearer.", "The magnetic cell is twice as large as the crystal's primitive cell. That folds the bands, so the next band can be the same one, brought from another wavevector.", "The remaining notes are on the crystal's structure and ground state.", "In our tests on oxides of tetravalent or pentavalent Cr, so narrow a gap in r²SCAN with a U was typically a quarter of HSE06's. So it may be several times too narrow, though the only one that we could set against measurement was too wide."], "on_the_method": {"known_error": "We have no test on magnets or on bands as narrow as its electrons', whose masses depend strongly on the functional and the U, and whose real carriers often hop as small polarons."}}, "run_times": {"this_property": ["r²SCAN+U single point with band energies, 5 runs (24 atoms, 128 k-points, spin-polarised): from 17 s (bands at 1 k-point) to 62 s (bands at 320 k-points) on 16 vCPUs (AMD EPYC), summing to 3.6 min.", "BoltzTraP2, band interpolation and Boltzmann transport (24 atoms, 6 bands, 264 irreducible k-points): 4 s on 4 vCPUs (Intel Xeon).", "Together these used 59 vCPU-minutes."]}}